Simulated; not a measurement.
{"formula": "BS2", "space_group": "P2_1/c", "property": "lattice thermal conductivity", "of": {"temperature_K": 600}, "method": {"name": "the phonons' Boltzmann equation with three-phonon, four-phonon and isotope scattering, and wave-like tunnelling between branches, on forces from r²SCAN+rVV10", "program": "The DFT code, phono3py 4.13 and FourPhonon 1.3, with our own scripts for the force constants", "known_error": "In our tests near 300 K, some in PBEsol, crystals that were too anharmonic for this method or had imaginary modes came out at 0.3 to 4 times the measured value."}, "notes": ["An element's sites are numbered in the order in which the structure lists them.", "Wavevectors q are in the reciprocal axes of the conventional cell.", "The remaining notes are on the crystal's structure and ground state.", "The gap in r²SCAN+rVV10 is typically 20 to 30% too narrow, by our tests."], "caution": "Some of these results are doubtful; see the notes after them.", "values": {"conductivity_W_per_m_K": null}, "structure": {"cell": {"a": 6.806, "b": 10.544, "c": 7.683, "beta": 117.68}, "sites": [["B", "4e", 0.02, 0.1344, 0.2516], ["B", "4e", 0.1728, 0.6334, 0.7655], ["S", "4e", 0.0832, 0.1977, 0.759], ["S", "4e", 0.2451, 0.5857, 0.2753], ["S", "4e", 0.245, 0.0329, 0.2728], ["S", "4e", 0.3886, 0.7393, 0.7845]], "relaxed_in": "r²SCAN+rVV10", "starting_structure": "a calculated one from the Materials Cloud three-dimensional crystals database, as copied in the data set Massive Atomic Diversity"}, "ground_state": {"method": "r²SCAN+rVV10", "program": "dft", "energy_above_hull_meV_per_atom": 0, "magnetic_order": "none"}, "notes_on_the_results": {"notes": ["The conductivity isn't settled, since the calculation gives its phonons a mean width of 12.4% of their frequencies, which is too wide for the method, whose limit is 8%. That width may be the method's error, since the crystal has stiff bonds, with phonons up to 1011 cm⁻¹, and where such bonds swing, as in a molecular ion, this method can overstate four-phonon scattering. Without four-phonon scattering, whose calculated rates are unsure once they are so high, the mean width would be 2.6%. The fitted force constants give no imaginary phonon.", "The mesh of phonons is too coarse for it. Much of the heat would pass by tunnelling between modes, which this method overestimates in a crystal of weakly bound layers, chains or molecules. The solution itself came to 0.90 W/(m K), as a mean over directions. That and the figures below may be far off, and count as no values. In our tests, crystals that were too anharmonic mostly came out at 0.4 to 0.9 times their measured conductivities, but CuI at 4 times. The force constants were fitted to the forces in 70 randomly displaced supercells, with Born charges found by perturbation theory with r²SCAN.", "By direction, the solution came to 0.46 W/(m K) along a, 1.96 along b and 0.30 along c, and its principal values are 0.28, 0.47 and 1.96. The lowest lies 9° from the normal to a and b. Across weak bonds the value is the least sure: in three layered crystals, other random supercells moved it by 11 to 24%, and the ratio of the best direction to the worst by up to 37%. The middle principal value, 0.47, may be too high, since 43% of it is tunnelling between modes, which this method overestimates across weakly bound chains or molecules.", "The heat capacity is 1.82 MJ/(m³ K). In displacements as large as classical thermal motion's, the cubic forces are 21% of the harmonic ones. The strongest bonds set that figure, which says little of a loosely held atom. Over all the modes, most of which carry little heat, the phonons' widths are on average 12.4% of their frequencies, and would be 2.6% without four-phonon scattering. Four-phonon collisions make 28% of the scattering of those that carry the heat.", "Half of the heat is carried by phonons below 57 cm⁻¹, and nine tenths below 204, in a spectrum that reaches 1011 and whose widest gap runs from 516 to 837. Half is carried by free paths of over 3.2 nm, in modes that hold 2.4% of the heat capacity. Half is carried by phonons that are faster than 2.5 km/s, and half by those that live longer than 1.3 ps. These medians follow whichever modes still carry the heat, so more scattering can raise them. Those figures are of the mean over directions. In the worst one, half of the heat is carried by modes that hold 0.43% of the heat capacity, and the carriers' velocities have a median component that way of 1.4 km/s, and their lifetimes a median of 2.5 ps. In the best, those are 2.2%, 2.7 km/s and 1.0 ps.", "By frequency, in steps of 50 cm⁻¹ from zero, the shares of the heat are 42, 12, 23, 12, 1, 0, 4, 0, 0 and 3%, with 2% above 500. By branch, counted from the lowest at each wavevector, the first 6 carry 13, 14, 14, 8, 3 and 1%, and the other 66 together 47%.", "These are the 8 modes with the largest shares of the heat on this mesh of 245 wavevectors, each with its number of equivalent wavevectors, its frequency, speed and lifetime, and their joint share: branch 2 at q = (0, 1/5, 0), ×2, 16 cm⁻¹, 2.9 km/s, 16 ps, 2.3%; branch 2 at q = (1/7, 1/5, −1/7), ×4, 28 cm⁻¹, 2.8 km/s, 5.8 ps, 1.5%; branch 4 at q = (0, 1/5, 2/7), ×4, 49 cm⁻¹, 4.3 km/s, 3.0 ps, 1.4%; branch 1 at q = (0, 1/5, 1/7), ×4, 19 cm⁻¹, 2.5 km/s, 7.5 ps, 1.4%; branch 4 at q = (1/7, 1/5, 0), ×4, 48 cm⁻¹, 4.0 km/s, 2.7 ps, 1.4%; branch 2 at q = (1/7, 0, −1/7), ×2, 16 cm⁻¹, 2.1 km/s, 15 ps, 1.3%; branch 3 at q = (1/7, 1/5, −2/7), ×4, 47 cm⁻¹, 4.3 km/s, 2.6 ps, 1.3%; branch 4 at q = (0, 1/5, 0), ×2, 45 cm⁻¹, 4.2 km/s, 4.2 ps, 1.3%. The modes nearest Γ also stand for the longer waves that the mesh misses, so their shares, and those of the lowest frequencies, depend on the mesh. The four-phonon rates are sampled at random, so the lifetime and share of a mode that is scattered mostly that way can be far off.", "It would be 51% higher without four-phonon scattering, 2% higher with one isotope of each element, and the same by relaxation times, which treat every collision as resisting the flow. Tunnelling between modes gives 27% of it, or 0.25 W/(m K), which is left out of the shares of the heat above. Our own correction for the longest sound waves, which phono3py's mesh samples poorly, gives 7% of the conductivity. In grains of 100 nm, whose walls scatter every phonon, it is 0.86 W/(m K), or 96% as much. Of the heat in those grains, tunnelling aside, half is carried below 62 cm⁻¹ and nine tenths below 324, and the lowest three branches carry 39%. With the bulk crystal's tunnelling, the conductivity within such a grain is 0.43 W/(m K) along a, 1.87 along b and 0.28 along c. Tunnelling isn't calculated again for the mean values without four-phonon scattering, with one isotope of each element and in grains, but is held at 0.25 W/(m K).", "By the fitted force constants, the lowest optical mode at Γ is 46 cm⁻¹, with 89% of its kinetic energy on S (35% on S4 and 26% on S2) and 11% on B; and the lowest mode of the waves that double the cell, at q = (0, 1/2, 0), is 25 cm⁻¹, moving the atoms mostly along c, with 87% of its kinetic energy on S (24% on S4 and 23% on S2) and 13% on B. Under 40 cm⁻¹ the fit can be off by tens of cm⁻¹, and can hide a weak instability.", "At 600 K its phonons are strongly damped. Heat then also shifts their frequencies, which is left out, and can change the value by a third or more. The widths and the four-phonon share may be too high, and the conductivity too low, since the crystal has stiff bonds, with phonons up to 1011 cm⁻¹, and where such bonds swing, as in a molecular ion, this method can overstate four-phonon scattering.", "A separate calculation of its harmonic spectrum, by frozen waves, found no imaginary mode at its own wavevectors."]}, "run_times": {"this_property": ["Drawing of randomly displaced supercells: 2 s on 4 vCPUs (AMD EPYC).", "r²SCAN+rVV10 single point, 74 runs: from 9 s (96 atoms, 3 k-points) to 34 s (120 atoms, 6 k-points) on 16 vCPUs (AMD EPYC), summing to 21 min.", "r²SCAN DFPT permittivity and Born charges with their ground state (24 atoms, 32 k-points, further k-points of its own for the field's response): 18 s on 16 vCPUs (AMD EPYC).", "phono3py and FourPhonon, phonon Boltzmann transport with three-phonon scattering and randomly sampled four-phonon processes, after a fit of force constants to given forces (24 atoms, 245 three-phonon q-points): 6.8 min on 16 vCPUs (AMD EPYC).", "Together these used 7.5 vCPU-hours."]}}